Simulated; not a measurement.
{"formula": "Na4ZnTeO6", "space_group": "C2", "property": "band gap", "method": {"name": "HSE06, without phonons or spin–orbit coupling, but for the values that name the coupling", "program": "dft", "known_error": "In our tests on crystals other than halides to which it gave 4 to 6 eV, HSE06 missed 14 measured band gaps by 0.4 eV on average, nearly always too narrow, and 28 edges of absorption by as much, either way."}, "notes": ["HSE06's band edges were sought on its k-mesh, at points where the ground state's bands lie at or near their edges, and where its own levels pointed to a narrower gap. So a place that symmetry doesn't fix is usually taken from those bands, and is only rough.", "The change that spin–orbit coupling makes to the gap is from HSE06 made self-consistent with it.", "Coordinates of k are in the reciprocal axes of the conventional cell."], "structure": {"cell": {"a": 5.472, "b": 9.416, "c": 5.66, "beta": 109.43}, "sites": [["Na", "2a", 0, 0, 0], ["Na", "2a", 0, 0.3189, 0], ["Na", "2a", 0, 0.6683, 0], ["Na", "2b", 0, 0.1609, 0.5], ["Zn", "2b", 0, 0.8291, 0.5], ["Te", "2b", 0, 0.494, 0.5], ["O", "4c", 0.2019, 0.6477, 0.7096], ["O", "4c", 0.2233, 0.4838, 0.295], ["O", "4c", 0.2328, 0.3522, 0.7113]], "relaxed_in": "r²SCAN", "starting_structure": "a calculated one from the Open Quantum Materials Database"}, "values": {"band_gap_eV": 4.05, "gap_type": "indirect", "valence_top_at": "near k = (0.59, 0.04, −0.61)", "conduction_bottom_at": "Γ", "least_direct_gap_eV": 4.11, "least_direct_gap_at": "Γ", "band_gap_with_spin_orbit_eV": 4.05, "least_direct_gap_with_spin_orbit_eV": 4.11}, "ground_state": {"method": "r²SCAN", "program": "dft", "energy_above_hull_meV_per_atom": 0, "band_gap_eV": 2.89, "band_gap_with_spin_orbit_eV": 2.88, "magnetic_order": "none"}, "run_times": {"this_property": ["HSE06 single point with band energies, 2 runs (12 atoms): 12 s (3×3×3 k-mesh, bands at 1 k-point) and 39 s (84 k-points, bands at 6 k-points) on 16 vCPUs (AMD EPYC).", "HSE06+SOC single point with band energies (12 atoms, 3×3×3 k-mesh, bands at 1 k-point): 1.7 min on 16 vCPUs (Intel Xeon).", "Together these used 41 vCPU-minutes."]}}